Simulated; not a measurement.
{"formula": "Zr3Ag5", "space_group": "P4/mmm", "property": "optical response and colour of a metal", "method": {"name": "r²SCAN", "program": "dft", "known_error": "In our tests on 21 metals, its reflectance near 633 nm missed the measured one by 4 percentage points in the median, but by 19 to 28 in copper, TiN and AuAl₂, and in an earlier test by 38 in VN."}, "notes": ["The spectrum is that of independent particles, without local fields or spin–orbit coupling. The free electrons' damping isn't calculated, but taken as 0.1 eV. The transitions between bands are smeared by 0.1 eV, and their lifetimes, which would smooth peaks and dips, are left out.", "A reflectance is a flat surface's at normal incidence, and the colour is that of its mirror reflection in daylight. They and ε are means over polarisations. The film is free-standing and has that mean ε, and the sunlight is AM1.5G. The sphere is far smaller than the wavelength, and a value for a range is a mean over photon energy. The dip is the lowest clear local minimum from 390 to 750 nm, and its place is only rough.", "r²SCAN puts the filled d bands of Ag too high, so any transitions from them begin too low, in a true metal by some tenths of an eV.", "The lowest plasmon is taken as the first energy at which ε₁ rises through zero with an ε₂ under 2, or under 5 if that zero is sharp. The strongest peak of energy loss can lie far higher. Over 8 eV ε₁ often grazes zero, so the plasmon can be many eV wide, and another zero could have counted. Its energy hasn't been tested against measurement."], "structure": {"cell": {"a": 3.354, "c": 13.853}, "sites": [["Zr", "1a", 0, 0, 0], ["Zr", "2h", 0.5, 0.5, 0.1464], ["Ag", "1b", 0, 0, 0.5], ["Ag", "2g", 0, 0, 0.2755], ["Ag", "2h", 0.5, 0.5, 0.3882]], "relaxed_in": "r²SCAN", "starting_structure": "a calculated one from the Alexandria database"}, "values": {"unscreened_plasma_energy_of_free_electrons_eV": 3.66, "least_unscreened_plasma_energy_over_polarisations_eV": 3.33, "polarisation_of_plasmon_and_onset": "across c", "lowest_plasmon_eV": 9.36, "interband_onset_eV": null, "reflectance_percent": {"450 nm": 60, "550 nm": 67, "633 nm": 71, "650 nm": 70}, "permittivity_at_633_nm": {"ε1": -16, "ε2": 24}, "dip_in_reflectance": {"wavelength_nm": 740, "reflectance_percent": 66}, "interband_ε2": {"0.5 eV": 102, "0.75 eV": 70, "1 eV": 50, "1.25 eV": 39, "1.5 eV": 31, "2 eV": 22, "3 eV": 9.6, "5 eV": 5.9}, "plasmonic_quality_−ε1/ε2_at_633_nm": 0.67, "colour_CIELAB": {"L*": 86, "a*": 0, "b*": 6, "C*": 6}, "sunlight_absorbed_by_an_opaque_piece_percent": 32, "daylight_through_a_10_nm_film_percent": 23, "width_of_hyperbolic_range_eV": 0.0, "absorption_of_a_small_sphere_in_water_um2_per_um3": {"400 to 700 nm": 17, "700 to 1350 nm": 3.8}, "mean_interband_ε2_from_800_to_2500_nm": 55}, "ground_state": {"method": "r²SCAN", "program": "dft", "energy_above_hull_meV_per_atom": 72, "magnetic_order": "none"}, "notes_on_the_results": {"notes": ["The free electrons' plasma energy is 3.66 eV (3.8 across c and 3.3 along c). The plasmon is given for light polarised across c, where the crystal conducts best. With the transitions between bands, the lowest plasmon lies at 9.36 eV, where that polarisation's ε₁ rises through zero and ε₂, with the free electrons' part, is 1.8.", "For light polarised across c, the ε₂ of the transitions between bands is already over 1 at 0.3 eV, the lowest energy that is looked at, so no onset is given. A clear window, in which it stays under 1 just above the plasmon, is looked for only where the plasmon lies under 5 eV.", "The absorption of a small sphere of it in water has no strong, clear peak between 0.5 and 5 eV, but rises to 87 μm² per μm³ by 5 eV. The sphere's plasmon needs ε₁ near −3.5 and a small ε₂.", "From 4.02 eV to 4.09 eV, ε₁ is negative for one polarisation and positive for another, and that is the widest of several such stretches. But to count as hyperbolic it has to be larger in size than ε₂ in both, and no such range is 0.05 eV wide. Within that stretch it comes nearest at 4.04 eV, where ε is −2.7 + 6.8i across c and 0.04 + 6.9i along c."]}, "run_times": {"this_property": ["r²SCAN single point with independent-particle optics (8 atoms, 392 k-points, 129 bands, k·p interpolation between the k-points): 98 s on 4 vCPUs (AMD EPYC)."]}}